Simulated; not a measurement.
{"material": "amorphous Al₆₈Si₃₂ oxide", "family": "silicate glasses and oxynitrides", "design": {"base": "Al", "second": "Si", "second_percent": 32, "third": null, "third_percent": 0, "fourth": null, "fourth_percent": 0, "nitrogen": 0}, "nominal_atomic_percent": {"Al": 25.56, "O": 62.41, "Si": 12.03}, "method": "One cell of this glass, which learned potentials quenched from the melt and DFT then relaxed. One cell's values scatter about the glass's. Springs kept the hot anions from pairing. So fast a quench leaves more disorder than a real glass has, and the composition may really crystallise or unmix. VASP then calculated the cells in r²SCAN+rVV10 at one k-point, without spin. A cell counts as relaxed if no force is over 0.15 eV/Å. A learned potential proposes how the ions follow a strain or a field, and directions in which it slides are pinned. That can leave one cell's modulus a fifth too high. The moduli are Voigt's averages, an upper bound. Neighbours are counted within 1.32 times the cation's usual distance to its three nearest anions, and their means are over the cations. The mean bond length averages each kind of bond's median. The formation energy is from the elements' crystals and molecules, whose runs had their own cutoff and k-meshes, with no correction. The electrons' responses are plain r²SCAN's. The spectrum is of independent electrons on a finer mesh, with the empty bands raised by HSE06's shift. Tauc's line is fitted where α is 30,000 to 200,000 per cm, and no gap is given where it ends well below the cells' lowest transitions. The index is at 633 nm, from ε∞ in a finite field, with that spectrum's dispersion.", "check_against_measurements": {"summary": "Against measurements on dense films and bulk glasses of oxides and oxynitrides, this method's mean error, and its root-mean-square error in a change, were: density 1% low and 5% (45 cases); Young's modulus 18% low and 21% (29 cases); index 1% high and 3% (34 cases); dielectric constant κ 3% low and 37% (76 cases); Tauc gap 13% low and 23% (31 cases, and 1 with no value). Over amorphous materials of all sorts, they were 1% high and 2% for 50 bond lengths, and 1% high and 13% for 53 coordination numbers. No formation energy or thermal conductivity was compared.", "properties": {"density": {"bar": "met", "least_change_taken_as_resolved": "12%"}, "Young's modulus": {"bar": "missed, with an error in a change of 21% (23% among films), against a bar of 11% and 64% for predicting no change", "least_change_taken_as_resolved": "26%"}, "refractive index": {"bar": "missed, with an error in a change of 4.1% among films, against a bar of 3.5% and 19% for predicting no change", "least_change_taken_as_resolved": "7%"}, "dielectric constant κ": {"bar": "missed, with an error in a change of 37% (45% among films), against a bar of 15% and 90% for predicting no change", "least_change_taken_as_resolved": "57%"}, "Tauc gap": {"bar": "missed, with an error in a change of 23%, against a bar of 9% and 39% for predicting no change", "least_change_taken_as_resolved": "26%"}, "mean bond length": {"bar": "missed, with an error in a change of 2.7% among films, against a bar of 2% and 22% for predicting no change", "least_change_taken_as_resolved": "4%"}, "mean coordination number": {"bar": "missed, with an error in a change of 13% (15% among films), against a bar of 10% and 69% for predicting no change", "least_change_taken_as_resolved": "17%"}}}, "atoms_in_the_cell": {"Al": 26, "O": 63, "Si": 12}, "density_g_per_cm3": 2.843, "youngs_modulus_gpa": 92.261, "mean_coordination": 4.316, "mean_bond_length_angstrom": 1.754, "formation_energy_ev_per_atom": -3.094, "static_dielectric_constant": 7.887, "refractive_index": 1.606, "tauc_gap_ev": 6.003, "bulk_modulus_gpa": 74.621, "shear_modulus_gpa": 35.652, "electronic_dielectric_constant": 2.545, "hse06_gap_between_levels_at_gamma_ev": 5.592, "failures": [], "structure_from_the_learned_potential": {"cubic_cell_side_angstrom": 10.619, "positions_angstrom": {"Al": [[1.962, 0.193, 2.344], [0.116, 7.965, 3.208], [9.917, 10.476, 2.819], [1.076, 9.4, 5.33], [9.358, 5.686, 4.892], [7.636, 6.084, 6.914], [6.851, 3.436, 5.248], [5.895, 10.41, 9.399], [2.017, 3.965, 10.037], [6.3, 9.208, 6.967], [6.056, 7.962, 1.138], [7.833, 0.988, 7.291], [1.33, 6.892, 0.48], [0.28, 2.954, 1.88], [0.864, 8.555, 8.069], [5.015, 2.178, 6.78], [9.639, 4.395, 10.05], [8.155, 1.673, 10.353], [4.372, 5.326, 5.242], [3.707, 10.025, 7.348], [6.815, 3.806, 0.751], [1.996, 0.676, 9.534], [2.456, 1.497, 5.197], [8.52, 8.751, 5.471], [1.774, 6.41, 5.63], [3.57, 9.623, 0.283]], "O": [[7.976, 6.606, 8.52], [1.872, 4.751, 8.498], [1.564, 3.759, 2.716], [8.397, 0.637, 3.056], [8.001, 4.744, 5.687], [4.672, 8.386, 7.185], [9.614, 0.776, 10.494], [0.445, 1.264, 2.383], [6.78, 2.092, 6.408], [2.212, 0.248, 0.613], [0.845, 6.851, 7.111], [10.445, 9.576, 6.86], [2.863, 7.919, 0.147], [5.317, 9.265, 0.118], [9.281, 6.354, 3.252], [5.201, 3.717, 0.138], [7.18, 2.033, 1.23], [5.105, 1.11, 10.279], [9.198, 8.852, 9.432], [5.716, 0.695, 3.058], [7.535, 7.662, 0.336], [2.198, 9.174, 6.822], [3.34, 10.183, 9.086], [4.296, 6.475, 9.061], [6.729, 8.291, 5.419], [6.292, 8.421, 2.787], [3.112, 0.862, 3.669], [2.905, 2.464, 9.972], [1.035, 9.703, 3.404], [6.755, 8.85, 8.672], [0.757, 7.09, 9.412], [7.037, 2.863, 3.662], [8.174, 3.443, 10.126], [9.474, 9.065, 4.05], [0.423, 5.105, 5.011], [0.953, 0.617, 5.518], [9.759, 5.71, 0.606], [9.961, 4.948, 8.443], [0.45, 3.44, 0.109], [1.237, 1.2, 8.052], [10.069, 9.375, 1.37], [7.848, 10.029, 6.517], [7.392, 0.848, 9.026], [2.76, 5.409, 4.404], [5.866, 6.044, 6.926], [7.404, 5.11, 1.698], [9.46, 1.522, 7.074], [5.083, 3.721, 5.546], [3.632, 9.728, 2.121], [9.511, 3.829, 2.441], [5.45, 0.052, 7.589], [0.796, 9.739, 9.493], [4.829, 2.921, 8.293], [1.023, 7.718, 4.775], [4.588, 9.324, 4.514], [8.876, 7.048, 5.959], [4.982, 6.588, 1.023], [3.395, 6.198, 6.545], [3.679, 1.041, 6.336], [2.037, 3.115, 5.262], [2.568, 5.479, 0.277], [5.136, 6.557, 4.311], [1.015, 7.092, 2.092]], "Si": [[7.113, 1.519, 2.81], [3.815, 6.559, 10.602], [1.64, 4.238, 4.214], [4.563, 6.796, 7.525], [4.412, 10.439, 3.332], [7.866, 7.907, 9.434], [5.651, 8.048, 4.188], [0.163, 0.66, 7.003], [8.978, 5.307, 1.992], [0.686, 5.799, 8.341], [10.038, 9.832, 10.429], [4.579, 2.544, 9.825]]}}, "structure_relaxed_by_dft": {"cubic_cell_side_angstrom": 10.613, "positions_angstrom": {"Al": [[1.964, 0.201, 2.344], [0.139, 7.977, 3.211], [9.917, 10.477, 2.833], [1.081, 9.399, 5.33], [9.349, 5.681, 4.893], [7.649, 6.073, 6.928], [6.844, 3.439, 5.26], [5.889, 10.397, 9.395], [2.008, 3.954, 10.026], [6.3, 9.194, 6.965], [6.049, 7.951, 1.134], [7.822, 0.985, 7.291], [1.31, 6.885, 0.48], [0.279, 2.946, 1.866], [0.866, 8.555, 8.058], [5.005, 2.175, 6.775], [9.624, 4.389, 10.033], [8.148, 1.674, 10.352], [4.36, 5.314, 5.218], [3.709, 10.017, 7.343], [6.803, 3.803, 0.757], [1.997, 0.685, 9.529], [2.456, 1.503, 5.195], [8.521, 8.747, 5.47], [1.778, 6.405, 5.619], [3.562, 9.614, 0.276]], "O": [[7.997, 6.593, 8.532], [1.874, 4.739, 8.485], [1.568, 3.756, 2.69], [8.397, 0.639, 3.075], [8.0, 4.738, 5.696], [4.669, 8.38, 7.179], [9.611, 0.782, 10.497], [0.445, 1.265, 2.389], [6.77, 2.091, 6.41], [2.208, 0.25, 0.615], [0.854, 6.846, 7.1], [10.441, 9.579, 6.857], [2.847, 7.915, 0.146], [5.313, 9.251, 0.112], [9.266, 6.343, 3.254], [5.188, 3.715, 0.148], [7.182, 2.033, 1.237], [5.101, 1.102, 10.28], [9.198, 8.852, 9.437], [5.719, 0.692, 3.061], [7.534, 7.66, 0.348], [2.203, 9.173, 6.818], [3.34, 10.181, 9.081], [4.278, 6.471, 9.054], [6.73, 8.293, 5.407], [6.287, 8.421, 2.779], [3.116, 0.866, 3.67], [2.9, 2.455, 9.969], [1.049, 9.706, 3.414], [6.755, 8.833, 8.667], [0.752, 7.085, 9.401], [7.027, 2.869, 3.672], [8.153, 3.444, 10.122], [9.475, 9.061, 4.048], [0.422, 5.104, 4.996], [0.953, 0.626, 5.517], [9.753, 5.706, 0.594], [9.954, 4.931, 8.422], [0.437, 3.429, 0.096], [1.224, 1.215, 8.058], [10.078, 9.378, 1.38], [7.848, 10.019, 6.52], [7.391, 0.838, 9.027], [2.758, 5.411, 4.384], [5.882, 6.045, 6.937], [7.393, 5.112, 1.696], [9.443, 1.53, 7.053], [5.072, 3.717, 5.55], [3.633, 9.725, 2.114], [9.503, 3.821, 2.423], [5.45, 0.048, 7.584], [0.803, 9.735, 9.484], [4.821, 2.913, 8.292], [1.034, 7.72, 4.774], [4.58, 9.314, 4.512], [8.872, 7.046, 5.96], [4.972, 6.584, 1.021], [3.399, 6.19, 6.528], [3.673, 1.036, 6.334], [2.04, 3.122, 5.246], [2.548, 5.471, 0.268], [5.141, 6.548, 4.306], [1.008, 7.081, 2.095]], "Si": [[7.113, 1.525, 2.819], [3.798, 6.553, 10.597], [1.635, 4.24, 4.19], [4.566, 6.787, 7.518], [4.41, 10.435, 3.329], [7.872, 7.9, 9.437], [5.649, 8.042, 4.183], [0.157, 0.672, 7.001], [8.97, 5.306, 1.988], [0.685, 5.792, 8.328], [10.046, 9.832, 10.429], [4.575, 2.539, 9.828]]}}, "run_times": ["melt and quench on the learned potential PET-MAD-S 1.6, 3 runs (101 atoms): 3,037 to 3,543 s each on 4 vCPUs (Intel Xeon).", "r²SCAN+rVV10 relaxation in VASP, 6 runs (96 to 101 atoms): 152 to 257 s each on 16 vCPUs (AMD EPYC, Intel Xeon).", "r²SCAN response to a field in VASP, 4 runs (96 to 101 atoms): 457 to 844 s each on 16 vCPUs (AMD EPYC, Intel Xeon).", "r²SCAN+rVV10 force constants in VASP, 4 runs (96 to 101 atoms): 263 to 536 s each on 16 vCPUs (AMD EPYC).", "r²SCAN+rVV10 elastic constants in VASP, 6 runs (96 to 101 atoms): 475 to 1,130 s each on 16 vCPUs (AMD EPYC).", "HSE06 levels in VASP, 4 runs (96 to 101 atoms): 110 to 150 s each on 16 vCPUs (AMD EPYC).", "r²SCAN optical spectrum in VASP, 4 runs (96 to 101 atoms): 323 to 640 s each on 16 vCPUs (AMD EPYC, Intel Xeon).", "r²SCAN response to a field in VASP (again, by damped steps, as the Born charges had missed their sum rule) (101 atoms): 939 s on 16 vCPUs (Intel Xeon).", "melt and quench on the learned potential PET-MAD-S 1.6 (with VASP's single points, to correct its pressure), 3 runs (96 to 101 atoms): 6,021 to 6,425 s each on 4 vCPUs (AMD EPYC)."]}